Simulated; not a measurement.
{"series": "Ru(C2H5)Cl(CO)3* + H* → RuCl(CO)3* + C2H6*, on the clean faces of conductors", "what_changes": "the face", "about": "These values are gathered from the members' own records, and the series may have further members that aren't given here. A pair of members is compared in the methods that have both. The methods disagree on it if two put it in opposite orders, each by more than any stated margin, and it's otherwise too close to tell if one is within that margin. Signs are counted likewise. A percentage is null where the mean size is within the margin. Agreement between methods doesn't show that they're right.", "quantities": [{"quantity": "the reaction's energy, in eV", "methods_and_checks": ["Plane-wave PAW DFT. rev-vdW-DF2 made the structures and vibrations, from starts that learned potentials proposed, and r²SCAN+rVV10, optB88-vdW and RPBE are single points on those structures. optB88-vdW is close kin to rev-vdW-DF2, so their agreement shows little, and RPBE has no dispersion, so it binds large fragments too weakly. A star marks what is adsorbed. Each fragment is alone in its cell on a clean face, where a film that grows is crowded and rough. Energies are electronic, with no zero-point energy unless they say so. Against 9 binding energies of H, O and small molecules on Ru, Rh and Ir, derived from measurements, the mean absolute error was 0.33 eV (29% of the mean size) in rev-vdW-DF2, 0.49 (43%) in r²SCAN+rVV10, 0.33 (29%) in optB88-vdW and 0.29 (25%) in RPBE. In rev-vdW-DF2, all of them were too strong. RPBE's error is mostly that of NH₃ and two alkanes, which it binds too weakly or not at all. In rev-vdW-DF2, 7 differences between them of over 0.2 eV (0.61 on average) were 25% off, and 100% had the right sign. So rev-vdW-DF2 missed our pass mark (0.2 eV and 25%, with differences under 50% off and 85% right in sign). Trends between faces are barely tested. No measured case had a halogen, a precursor or a large ligand, or was on Mo or a compound. In all 26 whole reactions that were checked against tabulated enthalpies (of metal halides, carbonyls and RuO₄), all four methods put the way from the gaseous precursor to the film too far uphill, by a mean 1.6 to 1.9 eV a molecule (47% to 57% of the mean size). Their spread doesn't show this error, and how it's shared among the steps is unknown."], "members": [{"member": "Ru(0001)", "note": "Ru(C2H5)Cl(CO)3* has a ligand that touches its Ru only by another atom than the usual C, which is 2.72 Å away. RuCl(CO)3* has a ligand that touches its Ru only by another atom than the usual C, which is 2.65 Å away.", "rev-vdW-DF2": -0.39, "r²SCAN+rVV10": -0.41, "optB88-vdW": -0.45, "RPBE": -0.57}, {"member": "RuAl(100)", "rev-vdW-DF2": -0.85, "r²SCAN+rVV10": -1.06, "optB88-vdW": -0.69, "RPBE": -0.9}, {"member": "RuAl(110)", "note": "Ru(C2H5)Cl(CO)3* has a ligand that touches its Ru only by another atom than the usual C, which is 2.55 Å away.", "rev-vdW-DF2": -0.02, "r²SCAN+rVV10": 0.05, "optB88-vdW": -0.07, "RPBE": -0.11}], "agreement": {"margin": 0.05, "all methods but RPBE": {"on_each_member's_sign": {"agree": 2, "disagree": 0, "too_close_to_tell": 1}, "on_each_pair's_order": {"agree": 3, "disagree": 0}}, "all methods": {"on_each_member's_sign": {"agree": 2, "disagree": 0, "too_close_to_tell": 1}, "on_each_pair's_order": {"agree": 3, "disagree": 0}}, "r²SCAN+rVV10 against rev-vdW-DF2": {"on_each_member's_sign": {"agree": 2, "disagree": 0, "too_close_to_tell": 1}, "on_each_pair's_order": {"agree": 3, "disagree": 0}, "mean_difference": -0.0533, "mean_absolute_difference_as_percent_of_the_mean_size": 23.8, "mean_absolute_difference_in_changes_between_members_as_percent_of_their_mean_size": 33.7}, "optB88-vdW against rev-vdW-DF2": {"on_each_member's_sign": {"agree": 2, "disagree": 0, "too_close_to_tell": 1}, "on_each_pair's_order": {"agree": 3, "disagree": 0}, "mean_difference": 0.0167, "mean_absolute_difference_as_percent_of_the_mean_size": 21.4, "mean_absolute_difference_in_changes_between_members_as_percent_of_their_mean_size": 26.5}, "RPBE against rev-vdW-DF2": {"on_each_member's_sign": {"agree": 2, "disagree": 0, "too_close_to_tell": 1}, "on_each_pair's_order": {"agree": 3, "disagree": 0}, "mean_difference": -0.107, "mean_absolute_difference_as_percent_of_the_mean_size": 25.4, "mean_absolute_difference_in_changes_between_members_as_percent_of_their_mean_size": 15.7}}}, {"quantity": "the barrier, as the rise from the reactants to the highest of them, the top and the products, in eV", "methods_and_checks": ["Plane-wave PAW DFT. rev-vdW-DF2 made the structures and vibrations, from starts that learned potentials proposed, and r²SCAN+rVV10, optB88-vdW and RPBE are single points on those structures. optB88-vdW is close kin to rev-vdW-DF2, so their agreement shows little, and RPBE has no dispersion, so it binds large fragments too weakly. A star marks what is adsorbed. Each fragment is alone in its cell on a clean face, where a film that grows is crowded and rough. Energies are electronic, with no zero-point energy unless they say so. Against 15 barriers of small molecules on Ru, Rh, Ir and NiAl, derived from measurements (three are those of functionals that match molecular beams, one of them RPBE), the mean absolute error was 0.41 eV (46% of the mean size) in rev-vdW-DF2, 0.50 (55%) in r²SCAN+rVV10, 0.35 (39%) in optB88-vdW and 0.16 (18%) in RPBE. On average rev-vdW-DF2 put the 7 from the gas 0.56 eV (77%) too low, the 5 splittings on the surface 0.29 eV (31%) too low and the 3 recombinations 0.28 eV (22%) too high. In rev-vdW-DF2, 29 differences between them of over 0.2 eV (0.87 on average) were 58% off, and 86% had the right sign. So rev-vdW-DF2 missed our pass mark (0.2 eV and 25%, with differences under 50% off and 85% right in sign). RPBE met it. Trends between faces are barely tested. No measured case had a halogen, a precursor or a large ligand, or was on Mo or a silicide. In all 26 whole reactions that were checked against tabulated enthalpies (of metal halides, carbonyls and RuO₄), all four methods put the way from the gaseous precursor to the film too far uphill, by a mean 1.6 to 1.9 eV a molecule (47% to 57% of the mean size). Their spread doesn't show this error, and how it's shared among the steps is unknown."], "members": [{"member": "Ru(0001)", "note": "Ru(C2H5)Cl(CO)3* has a ligand that touches its Ru only by another atom than the usual C, which is 2.72 Å away. RuCl(CO)3* has a ligand that touches its Ru only by another atom than the usual C, which is 2.65 Å away.", "rev-vdW-DF2": 1.18, "r²SCAN+rVV10": 1.25, "optB88-vdW": 1.16, "RPBE": 1.08}, {"member": "RuAl(100)", "rev-vdW-DF2": 1.64, "r²SCAN+rVV10": 1.64, "optB88-vdW": 1.68, "RPBE": 1.69}, {"member": "RuAl(110)", "note": "Ru(C2H5)Cl(CO)3* has a ligand that touches its Ru only by another atom than the usual C, which is 2.55 Å away. The top has a moment, but r²SCAN+rVV10 would make the whole slab a magnet. So that method ran without spin, and its energy includes rev-vdW-DF2's change with spin, of -0.30 eV. ", "rev-vdW-DF2": 2.1, "optB88-vdW": 2.02, "RPBE": 1.85}]}]}